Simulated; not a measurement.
{"formula": "ZrFe3Ge2", "space_group": "P6_3/mmc", "property": "electric field gradients and quadrupole couplings", "method": {"name": "r²SCAN", "program": "dft", "known_error": "In our tests on 74 crystals, none a known magnet or with a U, 83 quadrupole couplings lay typically 10% from the measured ones, but small ones can be far off, and in four salts with nearly degenerate d orbitals Fe's Mössbauer splittings were mostly 1.6 to 3 times too large."}, "notes": ["The gradients are for atoms at rest. Vzz is the tensor's principal value of largest size. A coupling is the size of eQVzz/h, for the isotope's tabulated quadrupole moment Q (Stone, IAEA, INDC(NDS)-0833, 2021). A site's number counts its element's sites in the structure's order.", "The gradients are those of the magnetic state, whose order, uneven filling of the orbitals or slight distortion can give a site a gradient or an asymmetry that the structure's symmetry forbids. Where it makes a site's atoms differ, the largest is given. An NQR line leaves out the hyperfine field of that order, which would split it.", "The remaining notes are on the crystal's structure and ground state.", "r²SCAN puts the magnetic metals Cr, Fe and Co too low in energy beside many of their compounds, so one that has been made can seem unstable, most of all where that element is among its competing phases.", "r²SCAN can give a metal moments that are too large, or that the real one lacks, and can choose the wrong order."], "caution": "Some of these results are doubtful; see the notes after them.", "structure": {"cell": {"a": 4.002, "c": 12.622}, "sites": [["Zr", "2b", 0, 0, 0.25], ["Fe", "2a", 0, 0, 0], ["Fe", "4f", "1/3", "2/3", 0.0753], ["Ge", "4f", "1/3", "2/3", 0.6214]], "relaxed_in": "r²SCAN", "starting_structure": "a calculated one from the Alexandria database"}, "values": {"sites": {"Zr": {"Vzz_1e21_V_per_m2": -4.57, "asymmetry": 0.0, "isotope": "91Zr", "quadrupole_coupling_size_MHz": 19.5, "highest_NQR_line_MHz": 5.84}, "Fe1": {"Vzz_1e21_V_per_m2": 3.99, "asymmetry": 0.0}, "Fe2": {"Vzz_1e21_V_per_m2": 4.84, "asymmetry": 0.0}, "Ge": {"Vzz_1e21_V_per_m2": 3.69, "asymmetry": 0.0, "Vzz_axis": "along c (towards a neighbouring Fe)", "isotope": "73Ge", "quadrupole_coupling_size_MHz": 17.5, "highest_NQR_line_MHz": 2.92}}}, "ground_state": {"method": "r²SCAN", "program": "dft", "energy_above_hull_meV_per_atom": 38, "magnetic_order": "antiferromagnetic"}, "notes_on_the_results": {"notes": ["By Löwdin's projections, Ge's p orbital along the axis of Vzz holds 1.08 electrons, and the two across it 1.13 each on average. These counts move charge from anions to cations, so they compare only between sites with like neighbours, and to about 0.03 electron. In our tests an imbalance of under 0.2 electron followed the gradient poorly.", "At Zr, Fe1 and Fe2, a coarser mesh of k-points may change the gradient by up to a quarter, or by 0.04 × 10²¹ V/m² where it is small."]}, "run_times": {"this_property": ["r²SCAN single point with electric field gradients, 2 runs (12 atoms, spin-polarised): 32 s (576 k-points) and 63 s (1,280 k-points) on 16 vCPUs (AMD EPYC).", "r²SCAN single point (12 atoms, 576 k-points, spin-polarised): 34 s on 16 vCPUs (AMD EPYC).", "Together these used 34 vCPU-minutes."]}}